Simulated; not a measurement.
{"material": "amorphous Si₅₄B₄₆ oxynitride with 39% N", "family": "silicate glasses and oxynitrides", "design": {"base": "Si", "second": "B", "second_percent": 46, "third": null, "third_percent": 0, "fourth": null, "fourth_percent": 0, "nitrogen": 39}, "nominal_atomic_percent": {"B": 18.54, "N": 23.28, "O": 36.41, "Si": 21.76}, "method": "One cell of this glass, which learned potentials quenched from the melt and DFT then relaxed. One cell's values scatter about the glass's. Springs kept the hot anions from pairing. So fast a quench leaves more disorder than a real glass has, and the composition may really crystallise or unmix. VASP then calculated the cells in r²SCAN+rVV10 at one k-point, without spin. A cell counts as relaxed if no force is over 0.15 eV/Å. A learned potential proposes how the ions follow a strain or a field, and directions in which it slides are pinned. That can leave one cell's modulus a fifth too high. The moduli are Voigt's averages, an upper bound. Neighbours are counted within 1.32 times the cation's usual distance to its three nearest anions, and their means are over the cations. The mean bond length averages each kind of bond's median. The formation energy is from the elements' crystals and molecules, whose runs had their own cutoff and k-meshes, with no correction. The electrons' responses are plain r²SCAN's. The spectrum is of independent electrons on a finer mesh, with the empty bands raised by HSE06's shift. Tauc's line is fitted where α is 30,000 to 200,000 per cm, and no gap is given where it ends well below the cells' lowest transitions. The index is at 633 nm, from ε∞ in a finite field, with that spectrum's dispersion.", "check_against_measurements": {"summary": "Against measurements on dense films and bulk glasses of oxides and oxynitrides, this method's mean error, and its root-mean-square error in a change, were: density 1% low and 5% (45 cases); Young's modulus 18% low and 21% (29 cases); index 1% high and 3% (34 cases); dielectric constant κ 3% low and 37% (76 cases); Tauc gap 13% low and 23% (31 cases, and 1 with no value). Over amorphous materials of all sorts, they were 1% high and 2% for 50 bond lengths, and 1% high and 13% for 53 coordination numbers. No formation energy or thermal conductivity was compared.", "properties": {"density": {"bar": "met", "least_change_taken_as_resolved": "12%"}, "Young's modulus": {"bar": "missed, with an error in a change of 21% (23% among films), against a bar of 11% and 64% for predicting no change", "least_change_taken_as_resolved": "26%"}, "refractive index": {"bar": "missed, with an error in a change of 4.1% among films, against a bar of 3.5% and 19% for predicting no change", "least_change_taken_as_resolved": "7%"}, "dielectric constant κ": {"bar": "missed, with an error in a change of 37% (45% among films), against a bar of 15% and 90% for predicting no change", "least_change_taken_as_resolved": "45%"}, "Tauc gap": {"bar": "missed, with an error in a change of 23%, against a bar of 9% and 39% for predicting no change", "least_change_taken_as_resolved": "26%"}, "mean bond length": {"bar": "missed, with an error in a change of 2.7% among films, against a bar of 2% and 22% for predicting no change", "least_change_taken_as_resolved": "4%"}, "mean coordination number": {"bar": "missed, with an error in a change of 13% (15% among films), against a bar of 10% and 69% for predicting no change", "least_change_taken_as_resolved": "17%"}}}, "caution": "Some of these results are doubtful; see the notes after them.", "atoms_in_the_cell": {"B": 19, "N": 23, "O": 36, "Si": 21}, "density_g_per_cm3": 2.259, "youngs_modulus_gpa": 87.616, "mean_coordination": 3.5, "mean_bond_length_angstrom": 1.571, "formation_energy_ev_per_atom": -1.977, "bulk_modulus_gpa": 69.394, "shear_modulus_gpa": 33.971, "failures": [], "structure_from_the_learned_potential": {"cubic_cell_side_angstrom": 10.76, "positions_angstrom": {"B": [[8.683, 3.585, 5.987], [2.929, 4.047, 5.948], [3.215, 10.536, 9.083], [6.775, 4.627, 9.545], [8.068, 4.11, 2.303], [8.022, 0.679, 8.635], [10.713, 0.893, 4.738], [6.899, 10.356, 2.966], [1.865, 5.912, 3.799], [9.833, 8.122, 8.254], [6.801, 2.063, 10.035], [6.408, 10.056, 5.819], [2.515, 3.352, 3.572], [3.68, 7.043, 2.205], [7.188, 1.694, 6.357], [8.51, 10.446, 4.765], [2.451, 1.656, 5.398], [7.997, 2.967, 8.209], [9.192, 1.082, 10.579]], "N": [[7.653, 9.442, 5.368], [7.632, 1.665, 7.704], [8.045, 0.29, 3.545], [3.685, 5.979, 1.149], [2.669, 3.043, 5.023], [6.129, 0.707, 6.102], [1.296, 0.808, 5.116], [3.216, 0.849, 6.314], [6.043, 4.916, 10.754], [7.885, 0.99, 10.054], [0.592, 0.308, 7.638], [10.543, 1.269, 10.064], [4.431, 10.322, 8.291], [8.724, 4.767, 1.176], [7.305, 3.302, 9.416], [2.696, 1.173, 9.364], [3.176, 4.988, 6.764], [9.689, 0.13, 5.455], [4.693, 8.15, 2.362], [2.117, 4.608, 3.125], [2.461, 6.946, 2.982], [8.922, 3.691, 7.409], [0.721, 5.838, 0.817]], "O": [[7.155, 9.366, 2.082], [1.309, 0.692, 1.539], [10.705, 5.482, 7.06], [4.711, 2.296, 7.981], [3.664, 3.626, 10.307], [1.916, 9.044, 6.875], [2.979, 10.316, 3.436], [9.433, 1.137, 1.287], [10.367, 1.618, 3.623], [4.175, 5.822, 9.178], [5.614, 10.555, 3.347], [6.284, 8.258, 8.529], [7.001, 7.081, 1.177], [6.934, 7.385, 3.83], [9.384, 4.372, 5.105], [9.277, 6.99, 5.049], [5.509, 1.778, 10.316], [7.701, 2.68, 5.54], [8.232, 2.893, 2.834], [10.1, 4.615, 9.634], [1.956, 6.875, 8.397], [0.889, 6.04, 4.749], [0.778, 3.02, 8.185], [0.228, 3.25, 1.104], [2.88, 2.291, 2.739], [9.929, 8.673, 6.976], [8.747, 10.386, 8.212], [4.102, 7.531, 7.32], [7.168, 6.956, 6.468], [8.769, 7.393, 8.646], [5.399, 9.196, 6.123], [6.989, 5.564, 8.591], [3.922, 0.082, 1.367], [2.465, 9.434, 9.413], [6.887, 4.77, 2.586], [0.117, 8.41, 9.07]], "Si": [[6.417, 7.938, 2.394], [4.1, 2.277, 9.525], [9.913, 10.303, 7.071], [4.702, 0.88, 7.132], [10.4, 4.255, 8.107], [0.278, 1.694, 0.879], [2.053, 5.677, 1.707], [2.734, 0.751, 2.302], [8.947, 1.51, 2.874], [10.348, 4.719, 0.502], [7.798, 7.685, 5.173], [10.252, 5.746, 5.489], [3.341, 6.214, 7.865], [4.319, 9.801, 2.625], [1.824, 10.618, 6.486], [7.141, 5.496, 1.131], [0.97, 1.492, 8.802], [7.291, 7.057, 8.077], [5.013, 8.791, 7.651], [4.362, 5.126, 10.605], [1.617, 8.441, 8.425]]}}, "structure_relaxed_by_dft": {"cubic_cell_side_angstrom": 10.757, "positions_angstrom": {"B": [[8.695, 3.588, 5.979], [2.937, 4.036, 5.939], [3.221, 10.534, 9.104], [6.783, 4.604, 9.538], [8.081, 4.127, 2.316], [8.0, 0.665, 8.63], [10.724, 0.866, 4.734], [6.897, 10.362, 2.978], [1.867, 5.927, 3.801], [9.83, 8.105, 8.271], [6.797, 2.058, 10.04], [6.399, 10.058, 5.802], [2.5, 3.346, 3.571], [3.68, 7.063, 2.188], [7.2, 1.69, 6.348], [8.515, 10.439, 4.761], [2.459, 1.637, 5.388], [8.005, 2.956, 8.207], [9.176, 1.066, 10.561]], "N": [[7.639, 9.439, 5.343], [7.642, 1.66, 7.694], [8.038, 0.305, 3.556], [3.688, 5.993, 1.129], [2.648, 3.031, 5.02], [6.132, 0.708, 6.104], [1.311, 0.778, 5.111], [3.231, 0.841, 6.306], [6.047, 4.896, 10.746], [7.866, 0.972, 10.05], [0.592, 0.316, 7.635], [10.52, 1.272, 10.052], [4.432, 10.323, 8.302], [8.726, 4.79, 1.185], [7.322, 3.289, 9.42], [2.689, 1.178, 9.359], [3.18, 4.998, 6.735], [9.701, 0.107, 5.45], [4.691, 8.164, 2.356], [2.118, 4.613, 3.134], [2.463, 6.956, 2.964], [8.928, 3.686, 7.404], [0.725, 5.848, 0.832]], "O": [[7.161, 9.368, 2.095], [1.292, 0.692, 1.521], [10.694, 5.505, 7.066], [4.711, 2.303, 7.989], [3.653, 3.632, 10.309], [1.916, 9.041, 6.907], [2.958, 10.312, 3.415], [9.416, 1.139, 1.291], [10.377, 1.597, 3.62], [4.201, 5.794, 9.142], [5.603, 10.558, 3.352], [6.272, 8.243, 8.548], [6.966, 7.077, 1.166], [6.93, 7.369, 3.822], [9.406, 4.382, 5.102], [9.264, 6.994, 5.046], [5.499, 1.781, 10.318], [7.709, 2.689, 5.53], [8.28, 2.917, 2.838], [10.08, 4.626, 9.635], [1.963, 6.859, 8.423], [0.888, 6.062, 4.743], [0.782, 3.039, 8.192], [0.223, 3.256, 1.091], [2.86, 2.29, 2.728], [9.927, 8.652, 6.99], [8.743, 10.378, 8.205], [4.09, 7.538, 7.319], [7.161, 6.964, 6.474], [8.76, 7.382, 8.663], [5.395, 9.198, 6.136], [6.994, 5.547, 8.585], [3.924, 0.098, 1.35], [2.478, 9.423, 9.441], [6.884, 4.776, 2.598], [0.12, 8.403, 9.086]], "Si": [[6.416, 7.943, 2.392], [4.094, 2.276, 9.532], [9.915, 10.285, 7.069], [4.711, 0.884, 7.139], [10.391, 4.268, 8.108], [0.256, 1.698, 0.869], [2.069, 5.66, 1.705], [2.718, 0.753, 2.281], [8.95, 1.515, 2.883], [10.346, 4.734, 0.502], [7.785, 7.688, 5.171], [10.255, 5.765, 5.489], [3.342, 6.21, 7.853], [4.314, 9.813, 2.616], [1.837, 10.612, 6.495], [7.13, 5.491, 1.13], [0.971, 1.502, 8.797], [7.282, 7.046, 8.087], [5.009, 8.792, 7.663], [4.367, 5.13, 10.59], [1.626, 8.43, 8.458]]}}, "notes_on_the_results": {"known_limit": "Over the 6 cells of amorphous Si₅₄B₄₆ oxynitride with 39% N, 8 of the 111 B atoms have only two neighbours. The learned potential's fast quench often leaves such atoms, so boron's coordination here, and the properties that depend on it, needn't be a real glass's."}, "run_times": ["melt and quench on the learned potential PET-MAD-S 1.6 (with VASP's single points, to correct its pressure), 5 runs (99 to 102 atoms): 2,844 to 7,514 s each on 4 vCPUs (AMD EPYC, Intel Xeon).", "r²SCAN+rVV10 relaxation in VASP, 6 runs (97 to 102 atoms): 177 to 401 s each on 16 vCPUs (AMD EPYC, Intel Xeon).", "r²SCAN response to a field in VASP, 4 runs (97 to 102 atoms): 902 to 1,604 s each on 16 vCPUs (AMD EPYC).", "r²SCAN response to a field in VASP (again, by damped steps, as the Born charges had missed their sum rule), 2 runs (99 to 102 atoms): 2,231 to 2,443 s each on 16 vCPUs (AMD EPYC).", "r²SCAN+rVV10 force constants in VASP, 4 runs (97 to 102 atoms): 377 to 909 s each on 16 vCPUs (AMD EPYC, Intel Xeon).", "r²SCAN+rVV10 elastic constants in VASP, 6 runs (97 to 102 atoms): 676 to 924 s each on 16 vCPUs (AMD EPYC, Intel Xeon).", "HSE06 levels in VASP, 4 runs (97 to 102 atoms): 93 to 109 s each on 16 vCPUs (AMD EPYC, Intel Xeon).", "r²SCAN optical spectrum in VASP, 4 runs (97 to 102 atoms): 452 to 1,156 s each on 16 vCPUs (AMD EPYC).", "melt and quench on the learned potential PET-MAD-S 1.6 (97 atoms): 3,846 s on 4 vCPUs (Intel Xeon)."]}